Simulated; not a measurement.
{"formula": "EuNi2", "space_group": "Fd-3m", "property": "magnetic ground state among collinear orders", "method": {"name": "r²SCAN", "program": "dft", "known_error": "On compounds whose moments are Eu's in our tests, it told rightly whether a magnet has a net moment or is an antiferromagnet in 40 of 65, gave a net moment to 25 of the 51 antiferromagnets, and gave moments to all 6 that have no magnetic order. Its competing phases and elements may have used any of our builds. Put on one zero, their energies agreed within 0.13 meV per atom in nine of ten, but about one magnetic run in fifty ended in another state."}, "notes": ["The moments are spins alone, and a site's is that within a sphere whose radius is about 0.4 of its atom's shortest bond.", "The polarisation is averaged over about 0.1 eV.", "Eu's filled 4f levels lie too high, and can add states of one spin at the Fermi level, so the polarisation may be far too large.", "r²SCAN puts Eu's filled 4f levels too high, which narrows the gap of a compound of divalent Eu or closes it, and its volume can be 5% too small.", "In our tests r²SCAN made most magnetic metals' net moments too large, a few by over half. A weak moment can be several times too large, and even a large one may not be real."], "caution": "Some of these results are doubtful; see the notes after them.", "structure": {"origin_choice": 2, "cell": {"a": 7.216}, "sites": [["Eu", "8a", 0.125, 0.125, 0.125], ["Ni", "16d", 0.5, 0.5, 0.5]], "relaxed_in": "r²SCAN", "starting_structure": "a calculated one from the Open Quantum Materials Database"}, "values": {"magnetic_order": "ferrimagnetic", "kind_of_order_is_decided_in_this_method": true, "net_moment_μB_per_formula_unit": 6.73, "magnetisation_T": 1.67, "site_moments_μB": {"Eu": 6.81, "Ni": -0.29}, "spin_polarisation_at_fermi_level_percent": 45, "list_of_orders": [{"order": "parallel spins on Eu with Ni opposed", "energy_meV_per_magnetic_atom": 0}, {"order": "spins opposed in 3/7 of the Ni–Ni pairs at 4.42 Å, 1/4 of the Eu–Eu pairs at 3.12 Å and 7/9 of the Eu–Ni pairs at 2.99 Å (0.2 μB on only 3/4 of the Ni)", "energy_meV_per_magnetic_atom": 54}, {"order": "spins opposed in none of the Ni–Ni pairs at 4.42 Å, 1/4 of the Eu–Eu pairs at 3.12 Å and 4/7 of the Eu–Ni pairs at 2.99 Å (0.2 μB on only 7/8 of the Ni)", "energy_meV_per_magnetic_atom": 63}]}, "ground_state": {"method": "r²SCAN", "program": "dft", "energy_above_hull_meV_per_atom": 0}, "notes_on_the_results": {"notes": ["By their coarse meshes of k-points, the list's energies can be several meV off.", "This is the lowest state found from six collinear starts. The list's distances and energies, per Eu, are from rougher runs with fewer k-points, on the structure relaxed from parallel spins. With the full k-points, and relaxed only where that promised a gain, the best other state of short period whose large spins aren't parallel (spins opposed in none of the Ni–Ni pairs at 4.42 Å, 1/4 of Eu–Eu at 3.12 Å and 4/7 of Eu–Ni at 2.99 Å) lies 64 meV per Eu higher. An order that turns over less often, as with two layers up and two down, or unevenly, as with one spin in four, lies closer to parallel spins, at +54 meV per Eu in the rougher runs, but isn't counted as the best other state. The list leaves out further states, from +70 up."]}}